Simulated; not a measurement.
{"material": "amorphous SiO₂/largely crystalline HfO₂ with an oxide layer of 50% B and 50% Ra", "family": "dipole layers between amorphous silica and largely crystalline hafnia", "design": {"dopant": "Ra", "codopant": "B", "share": 50}, "added_cations_1e14_per_cm2": {"B": 3.63, "Ra": 3.63}, "method": "Learned potentials made this structure. NEP89 quenched the two films, and PET-MAD relaxed them, and then, with every mass set to 25 u, melted the middle of the stack at 5000 K, held it at 3200 K for 4.5 ps, cooled it to 1400 K in 9 ps and then to 100 K, and relaxed it. r²SCAN at 500 eV (PAW, Γ point, dipole correction) then relaxed it for up to 12 steps, towards 0.12 eV/Å. Atoms tagged 0 stayed where the potentials put them, and those tagged 2 moved as one body. The undoped stacks' and crystalline oxides' values were calculated beforehand in the DFT code, with the same PAW files. A threshold shift is the vacuum step of a blank, which is the same stack with a layer of HfO₂, less this stack's.", "check_against_measurements": "This method missed its check: for six elements, differences between mean shifts were 0.32 V off, where 0.25 was allowed and predicting no change gives 0.44. That supports a large change's direction, and not its size. The other quantities are unchecked. No measured shift was compared for B. No measured shift was compared for Ra.", "limits": "There is no silicon channel, gate metal or fixed charge, and the layer was put at the interface by hand. The potentials have no explicit long-range electrostatics. PET-MAD's energies favour large dipoles more than r²SCAN's do, so it probably exaggerates differences between layers. The slab's free faces can set its gap. The melt's height is fixed by an assumed volume for each oxide, which the added thickness mostly repeats.", "note": "This is one small glass. Its step scatters from glass to glass by 0.6 to 1.2 V, depending on the layer, so only the mean of many is a prediction. A state's shares are as the DFT code divides it among the atoms, and another division would give other shares.", "zero_of_the_shifts": "The blank only adds HfO₂ to HfO₂, which should shift nothing, yet its vacuum step lies 0.26 ± 0.05 V from that of the stack with no layer, for an unknown cause. So the zero of these shifts is unsure by about that much, and those from the blank were mostly more negative than the measured ones.", "threshold_shift_of_all_cells_V": {"mean": -0.933, "standard_error": 0.08, "cells": 128, "mean_from_the_stack_with_no_layer": -0.669}, "r2SCAN": {"vacuum_step_hafnia_less_silica_eV": -1.699, "slab_gap_eV": 3.746, "highest_filled_state_shares": {"Si": 0.04, "O": 0.93, "Hf": 0.0, "Ra": 0.03, "B": 0.0}, "lowest_empty_state_shares": {"Si": 0.0, "O": 0.43, "Hf": 0.54, "Ra": 0.03, "B": 0.0}, "threshold_shift_V": 0.073, "largest_force_left_eV_per_angstrom": 0.119, "dopants": {"B": {"effective_coordination_number": 2.97, "oxygen_bond_angstrom": 1.378, "share_of_its_oxygens_on_Si": 0.5, "share_of_its_oxygens_on_Hf": 0.5}, "Ra": {"effective_coordination_number": 7.02, "oxygen_bond_angstrom": 2.827, "share_of_its_oxygens_on_Si": 0.32, "share_of_its_oxygens_on_Hf": 0.8}}, "Si_O_Si_bridges": 41, "oxygens_on_one_Si": 14, "O_O_bonds": 0}, "structure_from_the_learned_potentials": {"cell_angstrom": [10.5, 10.5, 29.0], "elements": "Si Si O O Si O O Si O Si Si Si O O O O Si Si O O O O Si O O O O O Si O Si O O O O O Si O Si O Si O O O O O O O O O Si O Si Si Si Si O Si O O O O O Si Si O O O O O O Si O O O O O O Hf O O O O O Hf O O Hf O Hf O O Hf O O O Hf Hf O Hf Hf O O Hf O O O O Hf Hf O Hf Hf Hf O O O O Hf O O O O O O O Hf O Hf Hf O O Hf O O O O Hf Hf Hf O Hf O O O O O Ra B O O B B O B Ra O O O Ra Ra O", "tags": "100111101110010111010010101001011010100111000111111010001110000100111010112212212112222221111121121222211212222121211112221111112122212121211122111111111111111111", "positions_angstrom": [[6.982, 5.484, 12.928], [10.06, 7.42, 6.107], [2.42, 7.739, 7.246], [3.565, 8.166, 9.572], [7.625, 3.058, 14.787], [0.698, 3.588, 9.184], [6.405, 2.952, 9.955], [6.4, 3.985, 6.654], [2.166, 8.182, 11.87], [2.813, 3.402, 13.808], [5.402, 10.112, 11.947], [7.18, 6.887, 5.801], [9.618, 8.591, 7.159], [2.648, 5.034, 13.934], [2.889, 2.609, 8.17], [0.5, 9.4, 9.443], [10.286, 3.83, 10.464], [7.284, 4.214, 9.441], [6.654, 5.325, 5.711], [0.162, 5.216, 11.266], [2.307, 5.9, 5.45], [6.117, 7.909, 5.07], [5.0, 5.225, 10.751], [0.992, 3.598, 6.644], [4.138, 4.203, 9.836], [8.722, 7.001, 5.241], [9.493, 7.365, 10.34], [6.251, 1.048, 8.217], [8.091, 9.01, 7.524], [5.644, 4.914, 12.25], [3.432, 8.661, 8.096], [1.845, 0.875, 10.517], [4.317, 2.961, 14.294], [0.709, 1.144, 8.091], [0.946, 0.912, 13.165], [4.889, 4.062, 7.223], [9.521, 6.312, 11.556], [2.571, 5.163, 7.924], [4.986, 8.916, 5.695], [9.568, 7.226, 12.933], [1.523, 0.119, 9.075], [7.16, 4.548, 14.244], [0.806, 8.001, 5.203], [0.138, 6.085, 6.868], [6.625, 2.439, 6.072], [4.824, 8.649, 11.73], [7.808, 0.923, 10.504], [8.197, 5.428, 11.889], [6.994, 2.965, 16.276], [8.78, 4.0, 9.948], [3.515, 7.858, 11.146], [2.778, 10.134, 8.088], [9.566, 8.957, 10.019], [1.266, 2.675, 7.978], [3.678, 4.028, 8.29], [6.469, 0.862, 6.593], [6.375, 5.503, 9.889], [1.326, 1.726, 11.855], [2.468, 2.847, 12.333], [7.447, 4.266, 7.853], [7.717, 10.283, 6.536], [4.834, 8.659, 7.302], [3.55, 8.438, 5.009], [6.4, 1.355, 9.799], [1.484, 5.181, 6.698], [7.299, 7.582, 7.286], [10.49, 2.576, 11.442], [8.25, 9.304, 9.101], [9.24, 3.173, 14.749], [5.354, 0.035, 5.668], [4.652, 0.169, 13.28], [2.321, 7.546, 5.631], [5.103, 6.516, 18.069], [5.552, 9.671, 18.137], [3.666, 4.329, 23.94], [6.111, 7.823, 23.988], [3.033, 0.461, 20.124], [6.431, 6.071, 22.176], [7.548, 0.823, 22.456], [5.192, 8.042, 20.1], [3.71, 6.068, 21.98], [7.038, 1.838, 13.936], [10.036, 0.325, 15.736], [8.965, 9.571, 21.979], [7.549, 4.322, 22.462], [8.919, 7.823, 23.937], [3.665, 0.824, 23.931], [2.3, 7.82, 22.458], [6.106, 0.819, 23.981], [3.739, 2.737, 19.831], [7.936, 8.089, 17.186], [4.484, 0.792, 16.578], [1.616, 9.476, 19.565], [10.368, 8.218, 19.676], [8.913, 0.825, 23.932], [2.483, 7.776, 20.327], [1.781, 7.054, 17.124], [10.213, 6.071, 23.565], [2.654, 5.744, 18.294], [2.3, 4.322, 22.462], [4.964, 9.569, 23.559], [6.43, 2.573, 22.174], [1.185, 9.572, 22.178], [6.618, 7.575, 18.624], [2.652, 2.973, 18.211], [6.11, 4.318, 23.991], [1.902, 2.84, 15.022], [8.958, 2.576, 21.98], [4.962, 6.07, 23.567], [2.296, 0.823, 22.46], [3.709, 2.579, 21.981], [9.422, 6.37, 19.813], [7.551, 7.821, 22.461], [0.18, 2.174, 15.634], [1.181, 6.07, 22.171], [8.706, 8.561, 14.606], [7.836, 5.867, 18.717], [10.019, 4.463, 19.903], [1.118, 4.256, 18.707], [8.917, 4.329, 23.937], [3.713, 9.569, 21.975], [1.18, 2.572, 22.17], [8.554, 0.076, 18.064], [7.876, 7.927, 20.283], [3.201, 6.622, 15.654], [0.176, 6.112, 18.012], [8.378, 9.798, 16.26], [9.228, 9.764, 11.414], [10.212, 9.57, 23.567], [3.974, 6.282, 19.835], [0.861, 7.819, 23.987], [0.856, 0.823, 23.989], [4.962, 2.572, 23.566], [2.314, 4.307, 20.405], [0.86, 4.319, 23.988], [10.47, 3.166, 17.334], [3.669, 7.822, 23.93], [5.147, 10.191, 20.15], [10.211, 2.572, 23.564], [9.009, 9.782, 19.85], [4.856, 4.409, 19.704], [5.294, 1.277, 14.722], [6.436, 9.57, 22.168], [8.959, 6.073, 21.979], [3.931, 6.31, 11.192], [0.175, 0.316, 19.873], [0.983, 6.253, 15.304], [1.095, 9.093, 13.822], [8.438, 7.663, 13.652], [1.846, 8.924, 17.659], [6.458, 10.352, 15.981], [5.448, 10.436, 16.988], [8.008, 10.42, 11.401], [7.016, 9.96, 12.225], [2.282, 5.95, 14.878], [8.892, 5.814, 16.102], [7.296, 0.39, 20.392], [5.279, 1.569, 19.415], [7.208, 7.004, 13.574], [7.941, 2.621, 18.854], [4.611, 4.339, 16.75], [5.237, 0.609, 10.663]]}, "structure_after_r2SCAN": {"cell_angstrom": [10.5, 10.5, 29.0], "elements": "Si Si O O Si O O Si O Si Si Si O O O O Si Si O O O O Si O O O O O Si O Si O O O O O Si O Si O Si O O O O O O O O O Si O Si Si Si Si O Si O O O O O Si Si O O O O O O Si O O O O O O Hf O O O O O Hf O O Hf O Hf O O Hf O O O Hf Hf O Hf Hf O O Hf O O O O Hf Hf O Hf Hf Hf O O O O Hf O O O O O O O Hf O Hf Hf O O Hf O O O O Hf Hf Hf O Hf O O O O O Ra B O O B B O B Ra O O O Ra Ra O", "tags": "100111101110010111010010101001011010100111000111111010001110000100111010112212212112222221111121121222211212222121211112221111112122212121211122111111111111111111", "positions_angstrom": [[7.029, 5.366, 12.92], [10.06, 7.42, 6.107], [2.42, 7.739, 7.246], [3.606, 8.117, 9.544], [7.839, 2.89, 14.725], [0.713, 3.583, 9.187], [6.407, 2.925, 9.961], [6.4, 3.985, 6.654], [2.327, 8.241, 11.885], [3.054, 3.271, 13.802], [5.53, 9.994, 11.919], [7.18, 6.887, 5.801], [9.618, 8.591, 7.159], [2.881, 4.905, 13.866], [2.889, 2.609, 8.17], [0.537, 9.361, 9.385], [10.3, 3.8, 10.469], [7.295, 4.181, 9.446], [6.654, 5.325, 5.711], [0.152, 5.202, 11.241], [2.307, 5.9, 5.45], [6.117, 7.909, 5.07], [5.019, 5.17, 10.762], [0.992, 3.598, 6.644], [4.141, 4.171, 9.831], [8.722, 7.001, 5.241], [9.518, 7.369, 10.334], [6.251, 1.048, 8.217], [8.091, 9.01, 7.524], [5.67, 4.828, 12.251], [3.432, 8.661, 8.096], [1.807, 0.83, 10.567], [4.558, 2.762, 14.218], [0.709, 1.144, 8.091], [0.959, 1.026, 13.317], [4.889, 4.062, 7.223], [9.505, 6.289, 11.523], [2.571, 5.163, 7.924], [4.986, 8.916, 5.695], [9.567, 7.109, 12.943], [1.527, 0.12, 9.086], [7.351, 4.361, 14.147], [0.806, 8.001, 5.203], [0.138, 6.085, 6.868], [6.625, 2.439, 6.072], [5.014, 8.527, 11.616], [7.865, 0.93, 10.492], [8.156, 5.43, 11.78], [7.279, 2.846, 16.237], [8.791, 3.909, 9.939], [3.619, 7.823, 11.123], [2.778, 10.134, 8.088], [9.608, 8.951, 9.99], [1.266, 2.675, 7.978], [3.678, 4.028, 8.29], [6.469, 0.862, 6.593], [6.372, 5.465, 9.874], [1.37, 1.717, 11.918], [2.613, 2.73, 12.337], [7.447, 4.266, 7.853], [7.717, 10.283, 6.536], [4.834, 8.659, 7.302], [3.55, 8.438, 5.009], [6.437, 1.329, 9.806], [1.484, 5.181, 6.698], [7.299, 7.582, 7.286], [10.556, 2.586, 11.482], [8.266, 9.295, 9.1], [9.453, 3.01, 14.652], [5.354, 0.035, 5.668], [4.817, -0.018, 13.292], [2.321, 7.546, 5.631], [5.467, 6.25, 18.075], [5.822, 9.438, 18.124], [4.105, 4.061, 23.94], [6.55, 7.555, 23.987], [3.395, 0.223, 20.187], [6.87, 5.803, 22.175], [7.987, 0.555, 22.455], [5.611, 7.778, 20.118], [4.149, 5.8, 21.979], [7.236, 1.647, 13.914], [10.274, 0.132, 15.745], [9.404, 9.303, 21.978], [7.988, 4.054, 22.461], [9.358, 7.555, 23.936], [4.104, 0.556, 23.93], [2.739, 7.552, 22.457], [6.546, 0.551, 23.98], [4.099, 2.463, 19.822], [8.35, 7.887, 17.274], [4.706, 0.548, 16.566], [1.986, 9.219, 19.593], [10.767, 7.969, 19.661], [9.352, 0.557, 23.932], [2.886, 7.511, 20.332], [2.145, 6.841, 17.117], [10.652, 5.803, 23.564], [2.996, 5.47, 18.256], [2.739, 4.054, 22.461], [5.404, 9.301, 23.559], [6.869, 2.305, 22.173], [1.624, 9.304, 22.177], [6.994, 7.285, 18.649], [2.966, 2.662, 18.23], [6.549, 4.05, 23.991], [2.196, 2.778, 15.079], [9.398, 2.308, 21.979], [5.401, 5.802, 23.567], [2.736, 0.555, 22.46], [4.148, 2.311, 21.981], [9.824, 6.116, 19.764], [7.99, 7.553, 22.461], [0.431, 1.968, 15.428], [1.62, 5.802, 22.17], [8.744, 8.427, 14.634], [8.209, 5.59, 18.736], [10.425, 4.214, 19.884], [1.459, 3.977, 18.625], [9.356, 4.061, 23.937], [4.152, 9.301, 21.975], [1.619, 2.304, 22.17], [8.872, -0.083, 18.105], [8.289, 7.661, 20.291], [3.552, 6.341, 15.669], [0.533, 5.886, 17.965], [8.628, 9.619, 16.332], [9.355, 9.808, 11.366], [10.651, 9.302, 23.566], [4.332, 5.959, 19.801], [1.3, 7.551, 23.987], [1.295, 0.555, 23.988], [5.401, 2.304, 23.566], [2.724, 4.071, 20.395], [1.299, 4.051, 23.987], [10.8, 3.013, 17.173], [4.108, 7.554, 23.929], [5.541, 9.933, 20.148], [10.65, 2.304, 23.564], [9.383, 9.536, 19.823], [5.243, 4.111, 19.667], [5.507, 1.072, 14.71], [6.875, 9.302, 22.167], [9.398, 5.805, 21.978], [3.955, 6.257, 11.196], [0.548, 0.054, 19.89], [1.311, 6.278, 15.219], [1.015, 8.979, 13.793], [8.451, 7.521, 13.704], [2.23, 8.69, 17.689], [6.737, 10.218, 16.016], [5.702, 10.231, 16.991], [8.11, 10.418, 11.371], [7.146, 9.875, 12.167], [2.588, 5.827, 14.831], [9.251, 5.522, 16.048], [7.696, 0.141, 20.416], [5.654, 1.295, 19.421], [7.235, 6.848, 13.648], [8.211, 2.461, 18.886], [4.868, 4.096, 16.693], [5.312, 0.544, 10.68]]}, "run_times": ["melt and quench of 2 cells with the learned potential PET-MAD, 64 runs (162 atoms): 3,363 to 5,382 s each on 4 vCPUs (AMD EPYC).", "r²SCAN relaxation, 128 runs (162 atoms): 277 to 1,927 s each on 16 vCPUs (AMD EPYC, Intel Xeon).", "HSE06 single point, 4 runs (162 atoms): 402 to 919 s each on 16 vCPUs (AMD EPYC, Intel Xeon)."]}